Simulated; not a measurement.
{"formula": "Ni2PdF6", "space_group": "P4_2/mnm", "property": "refractive index and optical absorption", "method": {"name": "r²SCAN+U by independent particles, moved to HSE06's gap, without excitons, local fields, phonons or spin–orbit coupling", "program": "dft", "known_error": "We have no test on magnets, and in our tests on 54 other crystals with direct gaps over 1.2 eV, it missed the refractive index measured below the gap by 3% on average."}, "notes": ["In a magnet one shift for all transitions is crude, and those within an ion's own shell, which colour many such crystals, are missing.", "The onsets share the error of HSE06's gap. In our tests on 44 magnetic insulators of 3d metals, HSE06 missed the measured gap, mostly an edge of absorption, by 0.7 eV on average, and was usually too wide.", "The remaining notes are on the crystal's structure and ground state.", "r²SCAN+U can choose the wrong magnetic order, or give one to a crystal that really has none."], "caution": "The crystal's structure or ground state is in some doubt; see the notes after the results.", "values": {"refractive_index_at_long_wavelengths": 1.62, "electronic_permittivity": 2.64, "refractive_index_at_589_nm": 1.64, "refractive_index_at_589_nm_by_polarisation": {"across c": 1.64, "along c": 1.66}, "birefringence_at_long_wavelengths": 0.028, "birefringence_at_589_nm": 0.029, "abbe_number": 41, "onset_of_direct_absorption_at_1_per_μm_eV": 4.58, "onset_above_band_gap_eV": 0.7, "onset_of_direct_absorption_at_10_per_μm_eV": 5.2, "direct_absorption_at_589_nm_per_μm": 0, "efficiency_of_an_ideal_solar_cell_0.5_μm_thick_by_direct_absorption_percent": 0.0}, "structure": {"cell": {"a": 4.788, "c": 9.483}, "sites": [["Ni", "4e", 0, 0, 0.3327], ["Pd", "2a", 0, 0, 0], ["F", "4f", 0.3166, 0.3166, 0], ["F", "8j", 0.296, 0.296, 0.3226]], "relaxed_in": "r²SCAN+U (U = 2.4 eV on Ni)", "starting_structure": "a calculated one from the Alexandria database"}, "ground_state": {"method": "r²SCAN+U", "program": "dft", "energy_above_hull_meV_per_atom": 16, "magnetic_order": "antiferromagnetic"}, "notes_on_the_results": {"notes": ["Every transition is moved up by 1.69 eV, which makes the least direct gap 3.95 eV, as in HSE06. The band gap in HSE06 is 3.88 eV, and without phonons nothing is absorbed between the two.", "The transition across r²SCAN+U's least direct gap, at R, is forbidden or nearly so: its Kane energy 2|p|²/m is under 0.01 eV. No transition at that point up to 3.0 eV higher has a mean Kane energy of 1 eV.", "Direct absorption that is under 1 per μm, but can still matter in a thick piece, begins at the least direct gap of 3.95 eV.", "Some polarisation reaches 1 per μm at 3.99 eV, and each has done so by 4.50 eV. But they don't all reach it at once until 5.12 eV. By axis, it is first reached at 4.50 eV across c and 3.99 eV along c.", "Up to 11 eV, the mean ε₂, smoothed by 0.1 eV, has peaks of 0.78 at 5.3 eV, 2.2 at 6.0 eV, 2.0 at 8.0 eV and 1.9 at 10.3 eV.", "The remaining notes are on the crystal's structure and ground state.", "The crystal has moments on Pd, which has no U, and in our tests on such compounds the gap in r²SCAN+U was typically a third of HSE06's."]}, "run_times": {"this_property": ["HSE06 single point with band energies (18 atoms, 75 k-points, bands at 5 k-points, spin-polarised): 62 s on 16 vCPUs (AMD EPYC).", "r²SCAN+U single point with independent-particle optics (18 atoms, 192 k-points, 48-point k-mesh for the optics, 176 bands, k·p interpolation between the k-points, spin-polarised): 55 s on 16 vCPUs (AMD EPYC).", "r²SCAN+U single point with independent-particle optics (18 atoms, 192 k-points, 1 k-point for the optics, 55 empty bands, spin-polarised): 34 s on 16 vCPUs (AMD EPYC).", "Together these used 40 vCPU-minutes."]}}